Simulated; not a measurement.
{"formula": "Cs2NaAuF6", "space_group": "I4/mmm", "property": "relaxed structure and formation energy", "method": {"name": "r²SCAN", "program": "our DFT code", "known_error": "On oxides and halides in our tests, it missed measured formation enthalpies by 0.07 eV per atom and volumes by 1% on average. Its competing phases and elements may have used any of our builds. Put on one zero, their energies agreed within 0.13 meV per atom in nine of ten, but about one magnetic run in fifty ended in another state."}, "notes": ["A learned potential took the relaxation's first steps, and DFT finished it. No distortion of lower symmetry was looked for, except any that an order of spins or orbitals brings, so the crystal may be unstable against one.", "The values with spin–orbit coupling rest on a further run, with no atom moved. All the others leave it out. In our tests on six compounds, our DFT code and VASP differed by 0.01 eV per atom on average in the coupling's effect on the formation energy.", "The hull is built from a list of measured and predicted phases of these elements, in the same method. Most of those were relaxed by a learned potential and then loosely by DFT, which in a few left the potential's cell as it was.", "In our tests the cohesive energies of 22 transition metals missed by 0.4 eV per atom on average, and a compound carries its elements' errors in proportion.", "A label such as F1 counts that element's sites, in the structure's order.", "The formation energy is relative to bcc Cs, bcc Na, fcc Au and F₂ molecules.", "In our tests on compounds of Rh, Ir, Pd, Pt or Au with oxygen or a halogen, the gap in r²SCAN was typically 30 to 50% narrower than HSE06's, which may itself be too wide."], "values": {"formation_energy_eV_per_atom": -2.334, "energy_above_hull_meV_per_atom": 7, "cohesive_energy_eV_per_atom": 3.45, "band_gap_eV": 1.78, "gap_is_direct": false, "least_direct_gap_eV": 1.81, "density_g_per_cm3": 5.45, "volume_Å3_per_atom": 18.27, "magnetic_order": "none", "formation_energy_with_spin_orbit_eV_per_atom": -2.346, "band_gap_with_spin_orbit_eV": 1.81, "least_direct_gap_with_spin_orbit_eV": 1.83, "dimensions_of_bonding": 3, "is_polar": false, "nearest_neighbours_Å": {"Au–F": 1.94, "Na–F": 2.2, "Cs–F": 3.04}, "neighbours": {"Cs": "12 F (4 at 3.04 and 8 at 3.29 Å) [distorted CsF₁₂ cuboctahedron]", "Na": "6 F (2 at 2.20 and 4 at 2.34 Å) [NaF₆ octahedron]", "Au": "6 F (4 at 1.94 and 2 at 2.78 Å) [AuF₄ square]", "F1": "1 Na at 2.20 Å, 1 Au at 2.78 Å and 4 Cs at 3.04 Å", "F2": "1 Au at 1.94 Å, 1 Na at 2.34 Å and 4 Cs at 3.29 Å"}, "shortest_distances_of_other_pairs_Å": {"Cs–Na": 3.92, "Cs–Au": 3.92}, "lowest_mixture_of_other_formulas": [{"formula": "CsAuF4", "space_group": "Immm", "share_of_atoms": 0.6, "formation_energy_eV_per_atom": -1.966, "structure_is_from": "the Materials Project"}, {"formula": "CsF", "space_group": "Fm-3m", "share_of_atoms": 0.2, "formation_energy_eV_per_atom": -2.856, "structure_is_from": "the Materials Project"}, {"formula": "NaF", "space_group": "Fm-3m", "share_of_atoms": 0.2, "formation_energy_eV_per_atom": -2.951, "structure_is_from": "the Materials Project"}], "energy_above_that_mixture_meV_per_atom": 7}, "structure": {"cell": {"a": 6.056, "c": 9.967}, "sites": [["Cs", "4d", 0, 0.5, 0.25], ["Na", "2a", 0, 0, 0], ["Au", "2b", 0, 0, 0.5], ["F", "4e", 0, 0, 0.221], ["F", "8h", 0.2732, 0.2732, 0]], "relaxed_in": "r²SCAN", "before_relaxation": {"source": "a calculated one from the Alexandria database", "space_group": "I4/mmm", "cell": {"a": 6.211, "c": 10.079}, "sites": [["Cs", "4d", 0, 0.5, 0.25], ["Na", "2a", 0, 0, 0], ["Au", "2b", 0, 0, 0.5], ["F", "4e", 0, 0, 0.2221], ["F", "8h", 0.2746, 0.2746, 0]]}}, "notes_on_the_results": {"notes": ["Through its 6 F, Na shares corners with 6 Au. Through its 6 F, Au shares corners with 6 Na. That count leaves out Cs.", "Another structure of this formula, one from the Materials Project in space group Fm-3m, lies 23 meV per atom above the crystal.", "No moments survive from a start with parallel spins.", "The band gap is indirect, from a point near k = (0, 0, 0.29) to the zone-boundary point k = (0.5, 0.5, 0.5). The least direct gap lies at the zone-boundary point k = (0.5, 0.5, 0.5). Here k is in the reciprocal axes of the conventional cell."]}, "run_times": {"relaxation_and_ground_state": ["The learned potential PET-MAD, first guess at the structure, which DFT may not use (10 atoms): 12 s on 4 vCPUs (AMD EPYC).", "Our DFT code, r²SCAN single point, 3 runs (10 atoms): from 5 s (32 k-points) to 11 s (75 k-points, spin-polarised) on 4 vCPUs (AMD EPYC), summing to 23 s.", "Our DFT code, r²SCAN relaxation (10 atoms, 75 k-points, 5 steps): 12 s on 4 vCPUs (AMD EPYC).", "Our DFT code, r²SCAN single point with band energies, 3 runs (10 atoms, 75 k-points): from 7 s (bands at 10 k-points) to 13 s (bands at 61 k-points) on 4 vCPUs (AMD EPYC), summing to 28 s.", "Our DFT code, r²SCAN+SOC single point with band energies (10 atoms, 32 k-points, bands at 10 k-points): 9 s on 4 vCPUs (AMD EPYC).", "Together these used 5.6 vCPU-minutes."]}}